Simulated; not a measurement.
{"formula": "TiW", "space_group": "Pmmn", "property": "surface energy and work function", "of": {"face": "(0 0 1)", "termination": "2 Ti, with TiW at 0.21 Å beneath it as cut"}, "method": {"name": "r²SCAN on a slab", "program": "dft", "known_error": "In our r²SCAN tests, work functions were 0.2 eV too low on average and up to 0.7 (37 faces of 16 crystals), and five elements' mean surface energies within 21% of measurement; compounds' are untested."}, "notes": ["The surface stress is rough: in our test on one face of a metal, it went from 0.8 to 1.9 N/m with the mesh and the thickness.", "The cut breaks 27.9 Ti–Ti (2.85 to 3.11 Å) and 27.9 Ti–W (2.82 to 3.40 Å) bonds per nm², for the two new faces together.", "The slab is bare and stoichiometric. A learned potential (PET-OMat) chose its cut and starting positions, from which r²SCAN relaxed it. A reconstruction may have been missed, and no other thickness was tried.", "The values leave out spin–orbit coupling."], "structure": {"origin_choice": 2, "cell": {"a": 4.503, "b": 6.365, "c": 9.03}, "sites": [["Ti", "2a", 0.25, 0.25, 0.1197], ["Ti", "2a", 0.25, 0.25, 0.6436], ["Ti", "4e", 0.25, 0.0017, 0.3816], ["W", "2b", 0.25, 0.75, 0.1205], ["W", "2b", 0.25, 0.75, 0.6386], ["W", "4e", 0.25, 0.5015, 0.8744]], "relaxed_in": "r²SCAN", "starting_structure": "a calculated one from the Open Quantum Materials Database", "slab": {"atoms": 32, "thickness_A": 18.1, "surface_cell": {"a": 4.5, "b": 6.37, "gamma": 90.0}}}, "values": {"surface_energy_J_per_m2": 2.35, "work_function_eV": 4.58, "tensile_surface_stress_averaged_over_directions_N_per_m": 1.7, "outer_atoms_move_out_from_slab_middle_A": {"Ti": -0.12}}, "ground_state": {"method": "r²SCAN", "program": "dft", "energy_above_hull_meV_per_atom": 46, "magnetic_order": "none"}, "run_times": {"this_property": ["The learned potential PET-OMat, first guess at the structure, which DFT may not use (16 atoms): 11 s on 4 vCPUs (AMD EPYC).", "The learned potential PET-OMat, screening and relaxations of candidate slabs, 3 runs (at most 112 atoms): from 38 s (1 face) to 2.3 min (14 faces) on 16 vCPUs (AMD EPYC), summing to 3.6 min.", "r²SCAN relaxation in a fixed cell, 4 runs (32 atoms, cell with vacuum): from 42 s (48 k-points, 5 steps) to 76 s (32 k-points, 6 steps) on 16 vCPUs (AMD EPYC), summing to 4.2 min.", "r²SCAN single point, 7 runs: from 27 s (16 atoms, 864 k-points) to 64 s (32 atoms, 72 k-points, cell with vacuum) on 16 vCPUs (AMD EPYC), summing to 4.7 min.", "Together these used 3.4 vCPU-hours.", "These runs were for 4 cuts of its faces together."]}}